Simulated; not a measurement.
{"formula": "Ag3Au2In", "space_group": "C2/c", "property": "Bader charges", "method": {"name": "r²SCAN, with Bader's analysis of the density", "program": "our DFT code", "known_error": "In our tests on over 100 crystals, our DFT code's and VASP's mean charges of an element differed by 0.01 e in the median, and by about 0.3 e at most, in perchlorates, where our DFT code's match a calculation with all the electrons."}, "notes": ["A Bader charge is not an oxidation state: in a salt it's usually smaller, and in an alloy it also counts how the atoms share the space.", "Our own script averages the atoms' charges, and gives any maximum of the density on a bond between two like atoms of a non-metal or metalloid to those atoms.", "Electrons between the atoms, as in an electride, count as an atom's unless the density has a maximum there.", "The values leave out spin–orbit coupling."], "values": {"mean_charges_e": {"Ag": 0.05, "Au": -0.4, "In": 0.66}, "mean_basin_volumes_Å3": {"Ag": 16.9, "Au": 20.7, "In": 17.1}}, "structure": {"cell": {"a": 7.337, "b": 8.145, "c": 7.431, "beta": 100.28}, "sites": [["Ag", "4e", 0, 0.0931, 0.25], ["Ag", "8f", 0.2368, 0.084, 0.9947], ["Au", "8f", 0.1277, 0.2472, 0.6278], ["In", "4e", 0, 0.4286, 0.25]], "relaxed_in": "r²SCAN", "starting_structure": "a calculated one from the Alexandria database"}, "ground_state": {"method": "r²SCAN", "program": "our DFT code", "energy_above_hull_meV_per_atom": 95, "magnetic_order": "none"}, "run_times": {"this_property": ["Our DFT code, r²SCAN single point with Bader charges (12 atoms, 432 k-points): 27 s on 16 vCPUs (Intel Xeon)."]}}